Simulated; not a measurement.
{"material": "amorphous P₀.₅Sc₀.₅O₁.₇₁N₀.₁₉ on 4H-SiC", "family": "amorphous insulators on GaN and silicon carbide", "design": {"channel": "4H-SiC", "host": "P", "guest": "Sc", "share": 0.5, "nitrogen": 0.1}, "what": "band alignment of amorphous P₀.₅Sc₀.₅O₁.₇₁N₀.₁₉ on 4H-SiC(0001)", "method": "The line-up is the mean of 10 stacks in r²SCAN, and the insulator's edges are the median of 6 vibrating cells in dielectric-dependent PBE0. All were quenched with the learned potential PET-MAD. The channel's edges are HSE06's, with spin–orbit coupling. The code is our DFT code, but for the channel's lattice and spin–orbit shift and the permittivity, which are VASP's. The interfaces are abrupt, with no interlayer. A stack has a gap if r²SCAN gives it over 0.3 eV at its one k-point. The others are averaged in, and the barriers are unsound if they are the majority. The optical permittivity is from r²SCAN in VASP.", "check_against_measurements": {"summary": "Barriers for holes were compared with 18 photoemission values from three groups, mostly of simple oxides on GaN. A change of insulator within one group's values was 0.63 eV off, against 1.03 eV for predicting no change, but among the metal oxides alone it was hardly better than predicting no change. Barriers for electrons failed the same check (1.6 eV off, no better than no change), and oxynitrides, the interface's own dipole and the other properties are unchecked.", "properties": {"barrier for holes": {"bar": "missed, with an error in a change of 0.63 eV, where 0.5 was allowed and predicting no change gives 1.03", "least_change_taken_as_resolved": "0.65 eV"}}, "failed": {"barrier for electrons": "an error in a change of 1.63 eV, against a bar of 0.50 and 1.60 for predicting no change"}}, "known_limit": "Against 12 measured cases on GaN and SiC, ten of this method's conduction edges were within about 0.8 eV, as often high as low. MgO's was about 3 eV too low, and that of an oxide of Al and Ti 1.5 eV too high. So a change in the barrier for electrons between insulators was no better than predicting none.", "caveats": ["By our own rule, a cell is partly crystallised if its cations' strongest Bragg peak is over half a perfect crystal's. Glassy ones have 0.15 to 0.4 of it, and some lie between.", "The hybrid's gaps of these glasses can miss those of real films by about 2 eV either way. Silica's is 9.9 eV against a measured 8.9 (Afanas'ev and Stesmans, 2000), and MgO's barriers on GaN are 2.3 eV for holes and 0.1 for electrons, against a measured 1.2 and 2.8 (Supardan and colleagues, 2019)."], "percent_of_stacks_with_a_gap": 90.0, "channel_gap_ev": 3.137, "values": {"electron_barrier_ev": 2.414, "hole_barrier_ev": 1.657, "insulator_gap_ev": 7.208, "density_g_cm3": 2.797, "optical_permittivity": 2.965}, "standard_errors_of_sampling": {"electron_barrier_ev": 0.174, "hole_barrier_ev": 0.222, "insulator_gap_ev": 0.161, "density_g_cm3": 0.067, "optical_permittivity": 0.061}, "partly_crystallised_but_counted_with_the_rest": {"stacks": "0 of 10", "cells_of_the_glass": "0 of 6"}, "definitions": "The barrier for holes is the channel's valence edge less the insulator's, and that for electrons is the insulator's conduction edge less the channel's. By our own rule, the glass's valence edge passes over one filled level for every 20 anions, which in oxides usually puts it 0.2 to 0.7 eV under the highest, and with nitrogen can put it further. Its conduction edge passes over up to as many empty levels that are spread over fewer than ten atoms.", "run_times": ["r²SCAN and HSE06 on the channel's crystal in our DFT code (8 atoms): 8 s on 16 vCPUs (Intel Xeon).", "melt, quench and vibrations of the glass with PET-MAD, 6 runs (110 atoms): 1,606 to 2,238 s each on 4 vCPUs (AMD EPYC).", "r²SCAN relaxation of the glass in our DFT code, 6 runs (110 atoms): 210 to 949 s each on 16 vCPUs (AMD EPYC).", "levels of the glass in our DFT code, once with HSE06 and twice with dielectric-dependent PBE0, 6 runs (110 atoms): 282 to 519 s each on 16 vCPUs (AMD EPYC, Intel Xeon).", "melt and quench of the insulator on the channel with PET-MAD, 10 runs (284 atoms): 813 to 2,156 s each on 16 vCPUs (AMD EPYC, Intel Xeon).", "r²SCAN relaxation of the stack in our DFT code, 10 runs (380 atoms): 261 to 883 s each on 16 vCPUs (AMD EPYC, Intel Xeon)."]}